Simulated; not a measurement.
{"material": "AlN with Ca on 12.5% of the cation sites and compensating vacancies on 4.17% of the N sites, stress-free", "series": ["AlN with 6 X on cation sites and 2 anion vacancies, in a cell of 48 formula units, stress-free: the element X changes", "AlN with 3n Ca on cation sites and n anion vacancies, in a cell of 48 formula units, stress-free: the number n changes", "Wurtzites with 6 Ca on cation sites and 2 anion vacancies, in a cell of 48 formula units, stress-free: the host changes"], "method": "Plane-wave PAW DFT in our DFT code, with static nuclei, in a neutral periodic cell of 48 formula units, Al42Ca6N46. Structures were searched with the learned potential PET-MAD, which also proposed the steps, and relaxed on r²SCAN+rVV10's forces at the k-point (¼, ¼, ¼). Values in r²SCAN, PBEsol and LDA are each relaxed again in that functional, on its own lattice, and HSE06's are single points on the r²SCAN+rVV10 structures. Energies, gaps and charges are taken on four k-points that include Γ, after a search for lower electronic states, which also tries spin in the main method, and in the others if the gap is narrow. A gap is between the last filled and the first empty level there, a defect's included. The smooth cutoff is centred at 570 eV, or 510 eV in HSE06. The cell's size and c/a are free, and it keeps its hexagonal or cubic shape. The cations are in one fixed quasi-random arrangement. Coordinations are Hoppe's effective ones, with their weighted bond lengths. PET-MAD tried each compensating vacancy or guest anion on each site in turn, separately in each stress-free phase. The layered structure is the wurtzite's own cell, relaxed with each column's mean buckling held at zero, so it needn't be a minimum. Rock salt and zinc blende have a quasi-random arrangement of their own. Two cells' levels are lined up by the mean electrostatic potential at their N atoms. There is no vibrational, surface or interface energy.", "known_errors": ["The checks against measurements give mean differences, for r²SCAN+rVV10 unless another method is named. Our marks were set beforehand. A value's is in brackets, and changes between compositions or stresses have to be within 50% of their size, with 80% going the right way.", "The lattice constant a, against AlScN and GaScN films: 0.8% off on 13 values (mark 1%); the changes are 31% off; 9 of 9 go the right way. This met our marks.", "The ratio c/a, against AlScN, AlBN, GaScN and ZnMgO films: 0.9% off on 20 values (mark 1.5%); the changes are 33% off; 12 of 12 go the right way. This met our marks.", "The HSE06 gap, against AlScN, AlBN, AlYN and ZnMgO films: 12% off on 13 values (mark 10%); the changes are 39% off; 7 of 8 go the right way. This missed our marks.", "The dopant's share past which rock salt is lower than wurtzite, against where it first appears in films: 33% off on 4 values (mark 25%). This missed our marks. It's 49% against 35 to 40% in AlScN, 37% against 58% in ZnMgO, and 19% against 30% in AlCrN.", "Other dopants weren't checked, nor the effects of vacancies or strain.", "VASP's r²SCAN+rVV10 differs by 1% on 7 energies (of 339 meV per formula unit on average).", "In undoped crystals, on 33 energies (of 350 meV per formula unit on average), the differences from the RPA are 3% for r²SCAN+rVV10, 5% for r²SCAN, 9% for PBEsol, 6% for LDA and 4% for HSE06.", "A doped cell's stress-free phases are searched twice, the second time harder. So a lower form may remain.", "Another quasi-random arrangement of the dopants changed 36 energies between phases by 5% on average, and 27 meV per formula unit at most."], "energy_over_the_wurtzite_phase_meV_per_formula_unit": {"layered hexagonal (held flat)": {"r²SCAN+rVV10": 182.8, "r²SCAN": 191.1, "PBEsol": 148.4, "LDA": 143.5, "HSE06": 184.1, "methods_agree_on_the_sign": "yes"}, "rock salt": {"r²SCAN+rVV10": 295.9, "r²SCAN": 332.9, "PBEsol": 208.5, "LDA": 195.1, "HSE06": 296.4, "methods_agree_on_the_sign": "yes"}, "zinc blende": {"r²SCAN+rVV10": 110.9, "r²SCAN": 109.3, "PBEsol": 104.3, "LDA": 108.0, "HSE06": 113.0, "methods_agree_on_the_sign": "yes"}}, "lowest_of_these": {"r²SCAN+rVV10": "wurtzite", "r²SCAN": "wurtzite", "PBEsol": "wurtzite", "LDA": "wurtzite", "HSE06": "wurtzite"}, "changes": {"from": "AlN, stress-free", "the layered hexagonal (held flat) phase's energy over the wurtzite phase's, in meV per formula unit": {"r²SCAN+rVV10": -34.6, "r²SCAN": -36.3, "PBEsol": -36.3, "LDA": -37.7, "HSE06": -31.8, "methods_agree_on_the_sign": "yes"}, "the rock salt phase's energy over the wurtzite phase's, in meV per formula unit": {"r²SCAN+rVV10": -5.0, "r²SCAN": -9.3, "PBEsol": -0.2, "LDA": 1.1, "HSE06": 6.0, "methods_agree_on_the_sign": "no"}, "the zinc blende phase's energy over the wurtzite phase's, in meV per formula unit": {"r²SCAN+rVV10": 63.0, "r²SCAN": 61.0, "PBEsol": 59.8, "LDA": 62.9, "HSE06": 60.7, "methods_agree_on_the_sign": "yes"}, "the wurtzite phase's gap, in eV": {"r²SCAN+rVV10": -3.99, "r²SCAN": -3.95, "PBEsol": -3.43, "LDA": -3.77, "HSE06": -3.99, "methods_agree_on_the_sign": "yes"}, "the wurtzite phase's last filled and first empty levels, in eV": {"HSE06": [0.61, -3.39]}}, "phases": {"wurtzite": {"search": "PET-MAD relaxed 217 starts, of which 163 kept this phase, and r²SCAN+rVV10 refined 6.", "r²SCAN+rVV10": {"a_A": 3.178, "c_A": 5.01, "c_over_a": 1.577, "mean_u": 0.3939, "least_and_most_buckling_of_a_column_A": [-0.01, 0.73], "volume_per_cation_site_A3": 21.91, "by_element": {"Al": {"coordination": 3.9, "bond_A": 1.895, "bader_charge_e": 2.49}, "Ca": {"coordination": 3.4, "bond_A": 2.259, "bader_charge_e": 1.41}, "N": {"coordination": 3.7, "bond_A": 1.904, "bader_charge_e": -2.46}}}, "r²SCAN": {"a_A": 3.182, "c_A": 5.018}, "PBEsol": {"a_A": 3.186, "c_A": 5.016}, "LDA": {"a_A": 3.16, "c_A": 4.972}, "gap_eV": {"r²SCAN+rVV10": 0.9, "r²SCAN": 0.95, "PBEsol": 0.68, "LDA": 0.65, "HSE06": 1.64}, "lowest_sites_found": [{"what": "anion vacancy", "bonded_sites": ["Al", "Ca", "Ca", "Ca"], "nearest_dopant_A": 1.9, "nearest_vacancy_A": 5.9}, {"what": "anion vacancy", "bonded_sites": ["Al", "Al", "Ca", "Ca"], "nearest_dopant_A": 1.9, "nearest_vacancy_A": 5.9}]}, "layered hexagonal (held flat)": {"r²SCAN+rVV10": {"a_A": 3.354, "c_A": 4.273, "c_over_a": 1.274, "mean_u": 0.5, "least_and_most_buckling_of_a_column_A": [0.0, 0.0], "volume_per_cation_site_A3": 20.81, "by_element": {"Al": {"coordination": 4.3, "bond_A": 1.943, "bader_charge_e": 2.51}, "Ca": {"coordination": 3.9, "bond_A": 2.213, "bader_charge_e": 1.36}, "N": {"coordination": 4.2, "bond_A": 1.953, "bader_charge_e": -2.47}}}, "r²SCAN": {"a_A": 3.359, "c_A": 4.28}, "PBEsol": {"a_A": 3.366, "c_A": 4.27}, "LDA": {"a_A": 3.338, "c_A": 4.226}, "gap_eV": {"r²SCAN+rVV10": 0.65, "r²SCAN": 0.69, "PBEsol": 0.33, "LDA": 0.36, "HSE06": 1.24}, "last_filled_and_first_empty_levels'_shifts_from_the_wurtzite_phase_eV": {"HSE06": [0.66, 0.26]}}, "rock salt": {"search": "PET-MAD relaxed 171 starts, of which 171 kept this phase, and r²SCAN+rVV10 refined 18.", "r²SCAN+rVV10": {"a_A": 4.167, "volume_per_cation_site_A3": 18.08, "by_element": {"Al": {"coordination": 5.4, "bond_A": 2.024, "bader_charge_e": 2.52}, "Ca": {"coordination": 5.6, "bond_A": 2.277, "bader_charge_e": 1.39}, "N": {"coordination": 5.3, "bond_A": 2.034, "bader_charge_e": -2.48}}}, "r²SCAN": {"a_A": 4.173}, "PBEsol": {"a_A": 4.172}, "LDA": {"a_A": 4.136}, "gap_eV": {"r²SCAN+rVV10": 2.03, "r²SCAN": 2.11, "PBEsol": 1.51, "LDA": 1.51, "HSE06": 2.68}, "last_filled_and_first_empty_levels'_shifts_from_the_wurtzite_phase_eV": {"HSE06": [0.31, 1.35]}, "lowest_sites_found": [{"what": "anion vacancy", "bonded_sites": ["Al", "Al", "Al", "Al", "Al", "Ca"], "nearest_dopant_A": 2.1, "nearest_vacancy_A": 2.9}, {"what": "anion vacancy", "bonded_sites": ["Al", "Al", "Al", "Al", "Al", "Ca"], "nearest_dopant_A": 2.1, "nearest_vacancy_A": 2.9}]}, "zinc blende": {"search": "PET-MAD relaxed 171 starts, of which 171 kept this phase, and r²SCAN+rVV10 refined 14.", "r²SCAN+rVV10": {"a_A": 4.466, "volume_per_cation_site_A3": 22.27, "by_element": {"Al": {"coordination": 3.8, "bond_A": 1.891, "bader_charge_e": 2.47}, "Ca": {"coordination": 3.5, "bond_A": 2.264, "bader_charge_e": 1.42}, "N": {"coordination": 3.6, "bond_A": 1.897, "bader_charge_e": -2.44}}}, "r²SCAN": {"a_A": 4.473}, "PBEsol": {"a_A": 4.475}, "LDA": {"a_A": 4.437}, "gap_eV": {"r²SCAN+rVV10": 1.26, "r²SCAN": 1.3, "PBEsol": 0.96, "LDA": 1.0, "HSE06": 1.98}, "last_filled_and_first_empty_levels'_shifts_from_the_wurtzite_phase_eV": {"HSE06": [0.21, 0.55]}, "lowest_sites_found": [{"what": "anion vacancy", "bonded_sites": ["Al", "Al", "Al", "Ca"], "nearest_dopant_A": 1.9, "nearest_vacancy_A": 3.2}, {"what": "anion vacancy", "bonded_sites": ["Al", "Al", "Ca", "Ca"], "nearest_dopant_A": 1.9, "nearest_vacancy_A": 3.2}]}}, "r²SCAN+rVV10_structure_of_the_wurtzite_phase": {"cell_A": [[9.533, 0.0, 0.0], [0.0, 11.008, 0.0], [0.0, 0.0, 10.02]], "fractional_positions": {"Al": "0.0038 0.0021 0.0027; 0.1742 0.2487 0.0039; 0.0002 0.1637 0.2488; 0.1485 0.4166 0.2493; 0.9991 0.9977 0.5000; 0.1601 0.2563 0.4958; 0.0024 0.1606 0.7537; 0.1202 0.3952 0.7747; 0.9993 0.5105 0.0009; 0.1709 0.7519 0.0049; 0.0050 0.6726 0.2510; 0.1633 0.9182 0.2477; 0.9995 0.5073 0.5122; 0.1571 0.7589 0.4992; 0.0000 0.6784 0.7553; 0.1663 0.9203 0.7564; 0.3376 0.0019 0.0009; 0.5128 0.2398 0.0123; 0.3299 0.1705 0.2505; 0.4856 0.3948 0.2242; 0.5196 0.2512 0.4860; 0.3391 0.1608 0.7498; 0.3331 0.5118 0.0287; 0.4967 0.7547 0.0018; 0.3297 0.6826 0.2620; 0.5058 0.9176 0.2478; 0.5123 0.7584 0.5036; 0.5047 0.9229 0.7561; 0.6735 0.9999 0.0006; 0.8398 0.2499 0.9970; 0.6764 0.1550 0.2502; 0.6757 0.9962 0.5014; 0.8394 0.2418 0.5141; 0.6691 0.1637 0.7494; 0.8329 0.4148 0.7219; 0.6770 0.5044 0.9307; 0.8425 0.7586 0.0035; 0.8394 0.9169 0.2524; 0.6692 0.5048 0.5213; 0.8353 0.7517 0.5038; 0.6705 0.6841 0.7513; 0.8377 0.9206 0.7503", "Ca": "0.3373 0.0084 0.4910; 0.4514 0.4012 0.7838; 0.3432 0.4813 0.4561; 0.3280 0.6592 0.7253; 0.8217 0.4117 0.2796; 0.6632 0.6498 0.2359", "N": "0.0021 0.0030 0.1897; 0.1648 0.2525 0.1890; 0.0011 0.1647 0.4428; 0.1275 0.4103 0.4327; 0.0030 0.0035 0.6924; 0.1718 0.2536 0.6923; 0.0104 0.1697 0.9406; 0.1821 0.4197 0.9447; 0.0056 0.5124 0.1832; 0.1681 0.7530 0.1938; 0.9968 0.6649 0.4429; 0.1444 0.9119 0.4302; 0.0123 0.5104 0.7015; 0.1452 0.7670 0.6861; 0.0042 0.6727 0.9421; 0.1694 0.9186 0.9487; 0.3327 0.0053 0.1977; 0.5051 0.2313 0.1944; 0.3371 0.2135 0.4313; 0.5626 0.4135 0.3965; 0.3337 0.9993 0.7173; 0.5043 0.2364 0.6767; 0.3433 0.1765 0.9417; 0.5174 0.4237 0.0118; 0.3272 0.4998 0.2168; 0.4814 0.7598 0.1867; 0.3347 0.6863 0.4552; 0.5295 0.9107 0.4309; 0.5177 0.7669 0.6922; 0.3355 0.6632 0.9546; 0.5055 0.9208 0.9469; 0.6730 0.9954 0.1882; 0.8351 0.2334 0.1830; 0.6804 0.1620 0.4405; 0.8331 0.4161 0.5138; 0.6726 0.0019 0.6933; 0.8392 0.2424 0.7023; 0.6714 0.1680 0.9393; 0.8452 0.4169 0.9328; 0.8526 0.7601 0.1882; 0.6725 0.6623 0.4662; 0.8374 0.9157 0.4443; 0.6564 0.5076 0.7270; 0.8372 0.7553 0.6962; 0.6725 0.6735 0.9507; 0.8393 0.9220 0.9397"}}, "run_times": ["one phase's search with PET-MAD, and its r²SCAN+rVV10 relaxations in our DFT code, 6 runs (94 atoms): 556 to 2,292 s each on 8 vCPUs (AMD EPYC 9755, Intel Xeon).", "one route's r²SCAN+rVV10 relaxations and elastic bands in our DFT code, with starts and steps from PET-MAD (94 atoms): 669 s on 8 vCPUs (AMD EPYC 9755).", "r²SCAN+rVV10 single points in our DFT code, with a search for lower electronic states and Bader charges (94 atoms): 306 s on 8 vCPUs (AMD EPYC 9755).", "the phases, bands and saddle relaxed again in r²SCAN, in our DFT code, with steps from PET-MAD (94 atoms): 145 s on 8 vCPUs (AMD EPYC 9755).", "r²SCAN single points in our DFT code, with a search for lower electronic states (94 atoms): 139 s on 8 vCPUs (AMD EPYC 9755).", "the phases, bands and saddle relaxed again in PBEsol, in our DFT code, with steps from PET-MAD (94 atoms): 106 s on 8 vCPUs (AMD EPYC 9755).", "PBEsol single points in our DFT code, with a search for lower electronic states (94 atoms): 175 s on 8 vCPUs (AMD EPYC 9755).", "the phases, bands and saddle relaxed again in LDA, in our DFT code, with steps from PET-MAD (94 atoms): 207 s on 8 vCPUs (Intel Xeon Platinum 8124M).", "LDA single points in our DFT code, with a search for lower electronic states (94 atoms): 127 s on 8 vCPUs (AMD EPYC 9755).", "HSE06 single points in our DFT code, with a search for lower electronic states (94 atoms): 52 s on one H100."]}